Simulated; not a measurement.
{"formula": "MgZrIn2", "space_group": "Cmmm", "property": "optical response and colour of a metal", "method": {"name": "r²SCAN", "program": "dft", "known_error": "In our tests on 21 metals, its reflectance near 633 nm missed the measured one by 4 percentage points in the median, but by 19 to 28 in copper, TiN and AuAl₂, and in an earlier test by 38 in VN."}, "notes": ["The spectrum is that of independent particles, without local fields or spin–orbit coupling. The free electrons' damping isn't calculated, but taken as 0.1 eV. The transitions between bands are smeared by 0.1 eV, and their lifetimes, which would smooth peaks and dips, are left out.", "A reflectance is a flat surface's at normal incidence, and the colour is that of its mirror reflection in daylight. They and ε are means over polarisations. The film is free-standing and has that mean ε, and the sunlight is AM1.5G. The sphere is far smaller than the wavelength, and a value for a range is a mean over photon energy. The dip is the lowest clear local minimum from 390 to 750 nm, and its place is only rough.", "The lowest plasmon is taken as the first energy at which ε₁ rises through zero with an ε₂ under 2, or under 5 if that zero is sharp. The strongest peak of energy loss can lie far higher. Over 8 eV ε₁ often grazes zero, so the plasmon can be many eV wide, and another zero could have counted. Its energy hasn't been tested against measurement."], "structure": {"cell": {"a": 6.312, "b": 8.858, "c": 3.145}, "sites": [["Mg", "2a", 0, 0, 0], ["Zr", "2b", 0.5, 0, 0], ["In", "4f", 0.25, 0.25, 0.5]], "relaxed_in": "r²SCAN", "starting_structure": "a calculated one from the Alexandria database"}, "values": {"unscreened_plasma_energy_of_free_electrons_eV": 4.85, "least_unscreened_plasma_energy_over_polarisations_eV": 3.78, "polarisation_of_plasmon_and_onset": "along c", "lowest_plasmon_eV": 13.06, "interband_onset_eV": null, "reflectance_percent": {"450 nm": 59, "550 nm": 56, "633 nm": 53, "650 nm": 53}, "permittivity_at_633_nm": {"ε1": 2.9, "ε2": 22}, "dip_in_reflectance": {"wavelength_nm": 660, "reflectance_percent": 52}, "interband_ε2": {"0.5 eV": 29, "0.75 eV": 33, "1 eV": 35, "1.25 eV": 37, "1.5 eV": 26, "2 eV": 22, "3 eV": 16, "5 eV": 8.4}, "colour_CIELAB": {"L*": 80, "a*": -2, "b*": -3, "C*": 3}, "sunlight_absorbed_by_an_opaque_piece_percent": 40, "daylight_through_a_10_nm_film_percent": 18, "width_of_hyperbolic_range_eV": 0.0, "absorption_of_a_small_sphere_in_water_um2_per_um3": {"400 to 700 nm": 13, "700 to 1350 nm": 5.1}, "mean_interband_ε2_from_800_to_2500_nm": 33}, "ground_state": {"method": "r²SCAN", "program": "dft", "energy_above_hull_meV_per_atom": 71, "magnetic_order": "none"}, "notes_on_the_results": {"notes": ["The free electrons' plasma energy is 4.85 eV (3.8 along a, 5.2 along b and 5.4 along c). The plasmon is given for light polarised along c, where the crystal conducts best. That polarisation's ε₁ first rises through zero at 1.68 eV, but with an ε₂ of 20 that is too damped to count as a plasmon. The lowest zero that is sharp, or has little loss, is the plasmon at 13.06 eV.", "Up to 8 eV, the mean ε₂ of the transitions between bands has local peaks of 38 at 1.2 eV and 25 at 2.3 eV. For light polarised along c, the ε₂ of the transitions between bands is already over 1 at 0.3 eV, the lowest energy that is looked at, so no onset is given. A clear window, in which it stays under 1 just above the plasmon, is looked for only where the plasmon lies under 5 eV.", "At 633 nm, by axis, ε is −2.6 + 25i along a, 4.8 + 17i along b and 6.5 + 22i along c. Depending on the polarisation, it reflects 59% along a, 48% along b and 52% along c, a contrast of 11 points.", "The absorption of a small sphere of it in water has no strong, clear peak between 0.5 and 5 eV, but rises to 53 μm² per μm³ by 5 eV. The sphere's plasmon needs ε₁ near −3.5 and a small ε₂.", "From 0.54 eV to 1.35 eV, ε₁ is negative for one polarisation and positive for another, and that is the widest of several such stretches. But to count as hyperbolic it has to be larger in size than ε₂ in both, and no such range is 0.05 eV wide. Within that stretch it comes nearest at 0.72 eV, where ε is 21 + 25i along a, −30 + 37i along b and −29 + 57i along c.", "The remaining notes are on the crystal's structure and ground state.", "The crystal lies 71 meV per atom above another structure of this formula, one from Alexandria in space group P4/mmm."]}, "run_times": {"this_property": ["r²SCAN single point with independent-particle optics (4 atoms, 704 k-points, 176-point k-mesh for the optics, 56 bands, k·p interpolation between the k-points): 29 s on 4 vCPUs (Intel Xeon)."]}}